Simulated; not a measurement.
{"formula": "RhTa3S6", "space_group": "P6_322", "property": "Bader charges", "method": {"name": "r²SCAN, with Bader's analysis of the density", "program": "our DFT code", "known_error": "In our tests on over 100 crystals, our DFT code's and VASP's mean charges of an element differed by 0.01 e in the median, and by about 0.3 e at most, in perchlorates, where our DFT code's match a calculation with all the electrons."}, "notes": ["Sites are numbered by element in the order of the structure's list, and are given only where an element's atoms differ by 0.05 e or more.", "A Bader charge is not an oxidation state: in a salt it's usually smaller, and in an alloy it also counts how the atoms share the space.", "Our own script averages the atoms' charges, and gives any maximum of the density on a bond between two like atoms of a non-metal or metalloid to those atoms.", "Electrons between the atoms, as in an electride, count as an atom's unless the density has a maximum there.", "The values leave out spin–orbit coupling."], "values": {"mean_charges_e": {"Rh": 0.5, "Ta": 1.69, "S": -0.93}, "charges_of_unlike_sites_e": {"Ta1": 1.65, "Ta2": 1.71}, "mean_basin_volumes_Å3": {"Rh": 14.4, "Ta": 13.0, "S": 20.0}}, "structure": {"cell": {"a": 5.756, "c": 12.072}, "sites": [["Rh", "2c", "1/3", "2/3", 0.25], ["Ta", "2a", 0, 0, 0], ["Ta", "4f", "1/3", "2/3", 0.5038], ["S", "12i", 0.0014, 0.3323, 0.8702]], "relaxed_in": "r²SCAN", "starting_structure": "a calculated one from the Materials Project"}, "ground_state": {"method": "r²SCAN", "program": "our DFT code", "energy_above_hull_meV_per_atom": 0, "magnetic_order": "none"}, "run_times": {"this_property": ["Our DFT code, r²SCAN single point with Bader charges (20 atoms, 324 k-points): 22 s on 16 vCPUs (AMD EPYC)."]}}